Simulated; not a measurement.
{"material": "amorphous SiO₂/largely crystalline HfO₂ with an oxide layer of 75% Ge and 25% Pa", "family": "dipole layers between amorphous silica and largely crystalline hafnia", "design": {"dopant": "Pa", "codopant": "Ge", "share": 75}, "added_cations_1e14_per_cm2": {"Ge": 5.44, "Pa": 1.81}, "method": "Learned potentials made this structure. NEP89 quenched the two films, and PET-MAD relaxed them, and then, with every mass set to 25 u, melted the middle of the stack at 5000 K, held it at 3200 K for 4.5 ps, cooled it to 1400 K in 9 ps and then to 100 K, and relaxed it. r²SCAN at 500 eV (PAW, Γ point, dipole correction) then relaxed it for up to 12 steps, towards 0.12 eV/Å. Atoms tagged 0 stayed where the potentials put them, and those tagged 2 moved as one body. The undoped stacks' and crystalline oxides' values were calculated beforehand in the DFT code, with the same PAW files. A threshold shift is the vacuum step of a blank, which is the same stack with a layer of HfO₂, less this stack's.", "check_against_measurements": "This method missed its check: for six elements, differences between mean shifts were 0.32 V off, where 0.25 was allowed and predicting no change gives 0.44. That supports a large change's direction, and not its size. The other quantities are unchecked. No measured shift was compared for Ge. No measured shift was compared for Pa.", "limits": "There is no silicon channel, gate metal or fixed charge, and the layer was put at the interface by hand. The potentials have no explicit long-range electrostatics. PET-MAD's energies favour large dipoles more than r²SCAN's do, so it probably exaggerates differences between layers. The slab's free faces can set its gap. The melt's height is fixed by an assumed volume for each oxide, which the added thickness mostly repeats.", "note": "This is one small glass. Its step scatters from glass to glass by 0.6 to 1.2 V, depending on the layer, so only the mean of many is a prediction. A state's shares are as the DFT code divides it among the atoms, and another division would give other shares.", "zero_of_the_shifts": "The blank only adds HfO₂ to HfO₂, which should shift nothing, yet its vacuum step lies 0.26 ± 0.05 V from that of the stack with no layer, for an unknown cause. So the zero of these shifts is unsure by about that much, and those from the blank were mostly more negative than the measured ones. This layer's mean shift is negative from the blank and positive from the stack with no layer, so the calculation doesn't show which way it moves a threshold.", "threshold_shift_of_all_cells_V": {"mean": -0.126, "standard_error": 0.066, "cells": 125, "mean_from_the_stack_with_no_layer": 0.135}, "r2SCAN": {"vacuum_step_hafnia_less_silica_eV": -1.16, "slab_gap_eV": 2.972, "highest_filled_state_shares": {"O": 0.94, "Si": 0.0, "Hf": 0.05, "Ge": 0.0, "Pa": 0.0}, "lowest_empty_state_shares": {"O": 0.12, "Si": 0.0, "Hf": 0.01, "Ge": 0.0, "Pa": 0.86}, "threshold_shift_V": -0.116, "largest_force_left_eV_per_angstrom": 0.078, "dopants": {"Ge": {"effective_coordination_number": 4.39, "oxygen_bond_angstrom": 1.783, "share_of_its_oxygens_on_Si": 0.32, "share_of_its_oxygens_on_Hf": 0.48}, "Pa": {"effective_coordination_number": 5.33, "oxygen_bond_angstrom": 2.21, "share_of_its_oxygens_on_Si": 0.09, "share_of_its_oxygens_on_Hf": 0.55}}, "Si_O_Si_bridges": 42, "oxygens_on_one_Si": 12, "O_O_bonds": 0}, "structure_from_the_learned_potentials": {"cell_angstrom": [10.5, 10.5, 29.0], "elements": "O O O O O O Si O Si Si Si O O O O O Si Si Si O O O O O O Si Si Si O O O Si O O O O Si O O O O Si O O O O Si Si O O Si Si O O Si O O O O O Si Si Si Si O O O Si O O O Si O O Hf O O Hf Hf Hf O O O Hf O O O O Hf O O O Hf O O Hf O O O O Hf O Hf O O Hf O O O O O O Hf Hf Hf O Hf Hf O O O Hf Hf O Hf O O O Hf O Hf O O O O O O O O Hf Hf O O Hf O Ge Ge O O O Pa O Ge O Pa Ge O Ge O O O O O O O O Ge O O", "tags": "0100011001001011101011011001110111101000011011110111000011000001101010102222111211211221221221212221112212222111221111111222111212112121212222111111111111111111111111111", "positions_angstrom": [[2.609, 7.785, 8.074], [5.607, 9.969, 18.437], [5.663, 5.964, 8.291], [4.306, 8.141, 6.126], [8.296, 1.01, 5.962], [6.746, 6.833, 12.064], [9.058, 10.005, 11.931], [8.242, 5.737, 7.286], [5.286, 4.387, 8.224], [8.77, 4.251, 11.218], [10.488, 8.053, 6.24], [6.395, 3.799, 7.215], [1.41, 4.117, 12.412], [2.153, 3.563, 5.506], [5.368, 3.719, 9.677], [1.232, 9.792, 9.248], [2.404, 4.32, 11.163], [8.825, 5.439, 5.799], [1.287, 8.202, 8.911], [3.838, 4.085, 7.563], [4.368, 1.336, 9.522], [5.066, 4.88, 13.69], [0.274, 1.742, 5.795], [3.418, 3.091, 11.255], [3.594, 8.556, 14.483], [6.728, 1.001, 6.292], [0.624, 3.317, 6.04], [3.676, 9.331, 13.075], [7.738, 7.01, 9.562], [3.348, 8.313, 11.84], [6.477, 1.127, 7.92], [5.535, 0.353, 8.989], [9.321, 3.34, 12.461], [6.3, 10.267, 10.296], [6.374, 3.318, 15.884], [6.797, 8.0, 7.31], [0.417, 3.424, 9.175], [1.538, 8.068, 5.722], [9.853, 0.628, 7.99], [2.889, 5.972, 6.05], [6.051, 10.086, 5.868], [2.307, 7.123, 11.595], [0.845, 1.915, 9.596], [4.785, 4.361, 5.146], [5.6, 7.086, 18.427], [1.514, 4.395, 9.832], [4.734, 2.525, 10.562], [0.14, 0.477, 9.381], [9.567, 6.902, 5.502], [9.42, 3.724, 9.818], [6.176, 0.313, 11.833], [8.093, 7.06, 11.142], [9.976, 4.324, 5.47], [4.895, 9.647, 8.19], [7.15, 6.618, 8.103], [6.222, 2.207, 5.309], [9.16, 5.835, 11.413], [1.298, 7.46, 10.359], [7.487, 4.775, 5.036], [0.604, 3.731, 7.594], [3.409, 4.463, 6.028], [5.507, 8.925, 6.872], [6.265, 3.812, 5.595], [7.666, 2.424, 16.348], [2.534, 0.004, 12.992], [0.049, 7.833, 7.891], [3.139, 5.764, 11.259], [2.859, 7.511, 6.49], [7.146, 4.238, 11.467], [9.984, 9.557, 5.89], [7.668, 0.185, 12.439], [9.77, 0.587, 6.383], [8.912, 3.632, 21.95], [1.919, 8.883, 21.956], [7.162, 10.297, 22.435], [3.662, 1.237, 23.964], [0.278, 10.127, 20.348], [2.636, 8.126, 16.177], [8.869, 3.64, 19.671], [5.414, 2.384, 23.537], [9.093, 7.944, 17.869], [3.678, 2.207, 20.111], [3.667, 8.928, 23.915], [7.133, 0.85, 18.605], [10.415, 2.264, 19.684], [1.915, 6.161, 22.147], [7.165, 6.488, 23.959], [0.973, 9.52, 18.192], [7.164, 5.047, 22.433], [1.914, 3.633, 21.952], [5.367, 1.941, 18.275], [5.417, 3.63, 21.951], [3.663, 10.296, 22.438], [7.343, 7.468, 20.02], [8.914, 8.881, 21.953], [5.391, 3.288, 19.846], [0.165, 6.488, 23.961], [5.412, 0.91, 22.149], [7.164, 1.238, 23.959], [10.131, 10.19, 13.123], [10.16, 9.352, 16.772], [1.974, 6.965, 18.409], [8.913, 2.385, 23.534], [3.665, 3.679, 23.909], [3.316, 9.495, 17.354], [1.916, 7.632, 23.539], [1.914, 0.911, 22.148], [0.163, 1.239, 23.962], [3.666, 6.486, 23.96], [5.529, 4.689, 18.286], [1.928, 1.572, 18.483], [7.214, 2.279, 20.104], [0.164, 10.298, 22.437], [3.664, 5.047, 22.433], [8.955, 8.758, 19.84], [2.656, 4.222, 18.111], [1.974, 3.331, 19.793], [3.761, 5.983, 18.648], [3.682, 4.768, 20.329], [2.422, 4.69, 14.975], [1.119, 9.597, 15.301], [5.415, 7.633, 23.535], [1.914, 2.384, 23.537], [0.163, 8.929, 23.912], [3.829, 0.639, 18.52], [3.726, 7.52, 20.068], [0.072, 7.492, 19.962], [8.914, 0.908, 22.147], [1.905, 8.51, 19.849], [5.412, 8.882, 21.95], [5.51, 8.605, 19.861], [7.218, 9.992, 20.325], [5.415, 6.159, 22.144], [3.805, 6.359, 16.524], [7.161, 8.93, 23.909], [3.551, 10.014, 20.188], [7.164, 3.681, 23.911], [7.035, 4.8, 20.322], [0.161, 3.68, 23.908], [0.164, 5.048, 22.434], [8.915, 7.633, 23.538], [8.915, 6.16, 22.147], [0.188, 4.726, 20.13], [10.464, 6.362, 18.141], [8.528, 5.427, 18.439], [1.095, 0.207, 13.944], [0.266, 0.745, 18.796], [0.585, 7.476, 16.427], [8.797, 8.44, 11.586], [0.024, 1.057, 16.949], [1.174, 2.951, 16.303], [0.184, 4.409, 17.332], [9.005, 3.973, 14.058], [1.038, 1.861, 14.491], [4.501, 4.311, 15.797], [6.514, 5.25, 12.812], [8.866, 2.733, 15.264], [1.345, 5.24, 13.719], [7.354, 0.859, 16.529], [7.734, 5.149, 14.089], [9.042, 10.393, 18.52], [9.6, 0.209, 10.581], [1.486, 6.839, 13.013], [8.194, 2.77, 17.872], [3.401, 2.572, 16.117], [5.125, 9.993, 12.744], [6.927, 5.999, 18.962], [5.695, 1.871, 11.701], [10.416, 4.836, 14.641]]}, "structure_after_r2SCAN": {"cell_angstrom": [10.5, 10.5, 29.0], "elements": "O O O O O O Si O Si Si Si O O O O O Si Si Si O O O O O O Si Si Si O O O Si O O O O Si O O O O Si O O O O Si Si O O Si Si O O Si O O O O O Si Si Si Si O O O Si O O O Si O O Hf O O Hf Hf Hf O O O Hf O O O O Hf O O O Hf O O Hf O O O O Hf O Hf O O Hf O O O O O O Hf Hf Hf O Hf Hf O O O Hf Hf O Hf O O O Hf O Hf O O O O O O O O Hf Hf O O Hf O Ge Ge O O O Pa O Ge O Pa Ge O Ge O O O O O O O O Ge O O", "tags": "0100011001001011101011011001110111101000011011110111000011000001101010102222111211211221221221212221112212222111221111111222111212112121212222111111111111111111111111111", "positions_angstrom": [[2.609, 7.785, 8.074], [5.955, 10.231, 18.297], [5.663, 5.964, 8.291], [4.306, 8.141, 6.126], [8.296, 1.01, 5.962], [6.902, 6.968, 12.041], [9.218, 10.094, 11.904], [8.242, 5.737, 7.286], [5.286, 4.387, 8.224], [8.915, 4.367, 11.191], [10.488, 8.053, 6.24], [6.395, 3.799, 7.215], [1.592, 4.295, 12.42], [2.153, 3.563, 5.506], [5.435, 3.724, 9.667], [1.273, 9.812, 9.191], [2.549, 4.396, 11.134], [8.825, 5.439, 5.799], [1.295, 8.218, 8.899], [3.838, 4.085, 7.563], [4.419, 1.32, 9.587], [5.306, 5.037, 13.739], [0.274, 1.742, 5.795], [3.536, 3.148, 11.29], [3.793, 8.641, 14.33], [6.728, 1.001, 6.292], [0.624, 3.317, 6.04], [3.852, 9.408, 12.924], [7.777, 7.064, 9.526], [3.55, 8.404, 11.669], [6.477, 1.127, 7.92], [5.566, 0.341, 8.999], [9.539, 3.526, 12.442], [6.431, 10.304, 10.259], [6.699, 3.479, 15.75], [6.797, 8.0, 7.31], [0.517, 3.447, 9.175], [1.538, 8.068, 5.722], [9.853, 0.628, 7.99], [2.889, 5.972, 6.05], [6.051, 10.086, 5.868], [2.492, 7.213, 11.504], [0.973, 1.934, 9.521], [4.785, 4.361, 5.146], [5.991, 7.346, 18.288], [1.634, 4.403, 9.818], [4.826, 2.54, 10.577], [0.218, 0.523, 9.334], [9.567, 6.902, 5.502], [9.531, 3.762, 9.812], [6.351, 0.382, 11.786], [8.217, 7.172, 11.079], [9.976, 4.324, 5.47], [4.895, 9.647, 8.19], [7.15, 6.618, 8.103], [6.222, 2.207, 5.309], [9.296, 5.955, 11.316], [1.373, 7.507, 10.358], [7.487, 4.775, 5.036], [0.604, 3.731, 7.594], [3.409, 4.463, 6.028], [5.507, 8.925, 6.872], [6.265, 3.812, 5.595], [8.003, 2.622, 16.235], [2.711, 0.081, 12.808], [0.049, 7.833, 7.891], [3.296, 5.84, 11.152], [2.859, 7.511, 6.49], [7.298, 4.341, 11.481], [9.984, 9.557, 5.89], [7.832, 0.269, 12.413], [9.77, 0.587, 6.383], [9.284, 3.895, 21.794], [2.291, 9.146, 21.801], [7.534, 10.559, 22.28], [4.034, 1.5, 23.808], [0.673, 10.383, 20.196], [2.951, 8.313, 16.084], [9.237, 3.87, 19.526], [5.786, 2.646, 23.382], [9.452, 8.152, 17.773], [4.019, 2.47, 19.935], [4.04, 9.191, 23.759], [7.49, 1.089, 18.489], [10.762, 2.5, 19.546], [2.287, 6.424, 21.992], [7.537, 6.75, 23.804], [1.338, 9.74, 18.038], [7.536, 5.309, 22.278], [2.287, 3.896, 21.797], [5.735, 2.197, 18.13], [5.789, 3.893, 21.795], [4.035, 10.558, 22.283], [7.715, 7.709, 19.894], [9.286, 9.144, 21.798], [5.745, 3.541, 19.696], [0.537, 6.75, 23.806], [5.784, 1.172, 21.994], [7.536, 1.501, 23.804], [10.308, 10.267, 13.088], [10.476, 9.54, 16.657], [2.352, 7.202, 18.284], [9.285, 2.647, 23.379], [4.037, 3.941, 23.753], [3.686, 9.74, 17.161], [2.288, 7.895, 23.384], [2.286, 1.173, 21.993], [0.535, 1.501, 23.806], [4.038, 6.748, 23.804], [5.898, 4.94, 18.107], [2.252, 1.843, 18.295], [7.571, 2.532, 19.979], [0.536, 10.56, 22.282], [4.036, 5.309, 22.278], [9.321, 8.986, 19.712], [3.153, 4.441, 17.902], [2.341, 3.608, 19.599], [4.156, 6.267, 18.514], [4.044, 5.026, 20.166], [2.687, 4.8, 14.966], [1.406, 9.76, 15.18], [5.787, 7.896, 23.38], [2.286, 2.646, 23.382], [0.535, 9.192, 23.757], [4.176, 0.898, 18.317], [4.109, 7.788, 19.925], [0.447, 7.739, 19.841], [9.286, 1.17, 21.991], [2.271, 8.766, 19.71], [5.784, 9.144, 21.795], [5.876, 8.868, 19.715], [7.58, 10.237, 20.175], [5.787, 6.421, 21.989], [4.16, 6.565, 16.402], [7.534, 9.192, 23.754], [3.892, 10.282, 20.002], [7.536, 3.943, 23.756], [7.384, 5.058, 20.164], [0.533, 3.943, 23.753], [0.536, 5.311, 22.279], [9.287, 7.896, 23.383], [9.287, 6.423, 21.992], [0.568, 4.998, 19.983], [10.842, 6.556, 18.054], [8.903, 5.656, 18.289], [1.315, 0.339, 13.804], [0.614, 0.972, 18.658], [0.914, 7.65, 16.33], [8.949, 8.545, 11.498], [0.345, 1.26, 16.813], [1.474, 3.08, 16.171], [0.605, 4.527, 17.334], [9.281, 4.225, 14.014], [1.309, 1.991, 14.354], [4.787, 4.432, 15.83], [6.718, 5.398, 12.815], [9.236, 2.964, 15.206], [1.632, 5.42, 13.724], [7.749, 1.047, 16.419], [8.002, 5.383, 14.041], [9.403, 10.621, 18.408], [9.725, 0.337, 10.576], [1.758, 6.99, 12.976], [8.515, 2.998, 17.754], [3.695, 2.684, 16.019], [5.307, 10.062, 12.685], [7.316, 6.257, 18.816], [5.863, 1.936, 11.671], [10.682, 5.074, 14.632]]}, "run_times": ["melt and quench of 2 cells with the learned potential PET-MAD, 64 runs (169 atoms): 3,075 to 6,263 s each on 4 vCPUs (AMD EPYC, Intel Xeon).", "r²SCAN relaxation, 128 runs (169 atoms): 196 to 2,552 s each on 16 vCPUs (AMD EPYC, Intel Xeon).", "HSE06 single point, 4 runs (169 atoms): 433 to 587 s each on 16 vCPUs (AMD EPYC)."]}